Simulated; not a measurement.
{"formula": "Cd4Te3Se", "space_group": "P-43m", "property": "surface energy and band edges", "of": {"face": "(2 1 0)", "terminations": ["Cd, with half a plane of Te at 0.64 Å and Cd at 1.28 Å beneath it as cut", "half a plane of Te, with Cd at 0.74 Å beneath it as cut"]}, "method": {"name": "r²SCAN+rVV10 on a slab", "program": "dft"}, "notes": ["The cut isn't flat, but goes round some atoms.", "The cut breaks 7.6 Cd–Te (2.81 Å) and 1.1 Cd–Se (2.68 Å) bonds per nm², for the two new faces together.", "The slab's two sides differ, so its energy and stress are their means, and any pair of numbers is in the order of the terminations.", "The slab is bare and stoichiometric. A learned potential (PET-OMat) chose its cut.", "The values leave out spin–orbit coupling.", "The remaining notes are on the crystal's structure and ground state.", "Without spin–orbit coupling, a narrow gap in r²SCAN+rVV10 of a compound of Sb, Te, Hg or Tl can be too wide as well as too narrow.", "With spin–orbit coupling a gap in r²SCAN+rVV10 is usually too narrow, so it needn't be nearer the real one than the gap without."], "caution": "Some of these results are doubtful; see the notes after them.", "structure": {"cell": {"a": 6.414}, "sites": [["Cd", "4e", 0.2409, 0.2409, 0.2409], ["Te", "3c", 0, 0.5, 0.5], ["Se", "1a", 0, 0, 0]], "relaxed_in": "r²SCAN+rVV10", "starting_structure": "an ordered model of a disordered alloy, made by putting other elements into a structure from the Materials Project or the Crystallography Open Database and relaxing it with the learned potential PET-OMat", "slab": {"atoms": 48, "thickness_A": 17.2, "surface_cell": {"a": 6.41, "b": 14.34, "gamma": 90.0}}}, "values": {"mean_surface_energy_J_per_m2": null, "ionisation_energy_eV": null, "electron_affinity_eV": null}, "ground_state": {"method": "r²SCAN+rVV10", "program": "dft", "energy_above_hull_meV_per_atom": 11, "magnetic_order": "none"}, "notes_on_the_results": {"notes": ["As cut, the slab seems to have an electric field inside, from a polar cut or from charge that passes between its sides, and it wasn't relaxed. Another termination of this face needn't have one. Such a field tilts a slab's levels, and makes its energy depend on its thickness. So its figures are unreliable, and none is given as a value."], "on_the_method": {"known_error": "None applies, since it gives no value."}}, "run_times": {"this_property": ["The learned potential PET-OMat, first guess at the structure, which DFT may not use (8 atoms): 13 s on 4 vCPUs (Intel Xeon).", "The learned potential PET-OMat, screening and relaxations of candidate slabs, 3 runs (at most 128 atoms): from 31 s (1 face) to 3.5 min (9 faces) on 16 vCPUs (AMD EPYC), summing to 4.9 min.", "r²SCAN+rVV10 single point, 12 runs: from 7 s (8 atoms, 4×4×4 k-mesh) to 2.6 min (40 atoms, 12 k-points, cell with vacuum) on 4 vCPUs, summing to 13 min.", "r²SCAN+rVV10 single point, 6 runs (cell with vacuum): from 27 s (24 atoms, 16 k-points) to 3.7 min (48 atoms, 36 k-points) on 16 vCPUs, summing to 11 min.", "r²SCAN+rVV10 relaxation in a fixed cell, 5 runs (cell with vacuum): from 26 s (24 atoms, 6 k-points, 4 steps) to 4.2 min (96 atoms, 4 k-points, 6 steps) on 16 vCPUs, summing to 6.2 min.", "r²SCAN+rVV10 relaxation in a fixed cell (64 atoms, 4 k-points, cell with vacuum, 11 steps): 11 s on one H100 GPU.", "r²SCAN+rVV10 single point with band energies, 3 runs (cell with vacuum): from 47 s (24 atoms, 16 k-points, bands at 13 k-points) to 9.1 min (96 atoms, 6 k-points, bands at 12 k-points) on 16 vCPUs (AMD EPYC), summing to 11 min.", "r²SCAN+rVV10 single point with band energies, 2 runs (8 atoms, bands at 1 k-point): 8 s (54 k-points) and 16 s (32 k-points) on 4 vCPUs.", "HSE06 single point (8 atoms, 54 k-points): 16 s on 16 vCPUs (AMD EPYC).", "HSE06 single point, 2 runs (4 k-points, cell with vacuum): 3.1 min (16 atoms) and 10 min (24 atoms) on 16 vCPUs (AMD EPYC).", "HSE06 single point, out of memory (64 atoms, 4 k-points, cell with vacuum): 50 s on 16 vCPUs (AMD EPYC).", "Together these used 14 vCPU-hours and 11 s of an H100.", "These runs were for 4 cuts of its faces together."]}}